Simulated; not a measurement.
{"formula": "NiPtZn3", "space_group": "C2/c", "property": "plasma frequency and Fermi velocity", "method": {"name": "r²SCAN", "program": "The DFT code and BoltzTraP2 26.3.1", "known_error": "In our tests on 28 metals, its plasma frequencies missed the measured ones by 13% in the median and were mostly too high, most of all in the magnets Fe and FeSn, at 1.7 and 2.6 times the measured."}, "notes": ["BoltzTraP2 interpolated the bands from 453 irreducible k-points. The sums over the Fermi surface are at 300 K, without spin–orbit coupling. The plasma frequency is Drude's, unscreened. All electrons are taken to have one mean free path λ, which isn't calculated. Correlations that make electrons heavier are left out."], "structure": {"cell": {"a": 4.447, "b": 13.692, "c": 4.453, "beta": 104.46}, "sites": [["Ni", "4e", 0, 0.1468, 0.25], ["Pt", "4e", 0, 0.3502, 0.25], ["Zn", "4e", 0, 0.553, 0.25], ["Zn", "4e", 0, 0.7506, 0.25], ["Zn", "4e", 0, 0.9501, 0.25]], "relaxed_in": "r²SCAN", "starting_structure": "a calculated one from the Alexandria database"}, "values": {"plasma_frequency_eV": 6.03, "rms_fermi_velocity_1e5_m_per_s": 8.16, "resistivity_times_mean_free_path_1e-16_ohm_m2": 11.4, "lowest_plasma_frequency_eV": 5.23, "highest_plasma_frequency_eV": 7.38, "resistivity_times_mean_free_path_along_best_axis_1e-16_ohm_m2": 7.88, "resistivity_times_mean_free_path_along_worst_axis_1e-16_ohm_m2": 15.2}, "ground_state": {"method": "r²SCAN", "program": "dft", "energy_above_hull_meV_per_atom": 34, "magnetic_order": "none"}, "notes_on_the_results": {"notes": ["The plasma frequency is 7.38 eV at 7° from [10−1] and 5.23 across that direction, with a root mean square of 6.03. On their own k-mesh, these sums have 0.27 states per eV and atom at the Fermi level.", "The resistivity times λ is 7.88 × 10⁻¹⁶ Ω m² at 6° from [10−1], 14.4 at 6° from [101] and 15.2 along b, with a harmonic mean of 11.4."]}, "run_times": {"this_property": ["r²SCAN single point with band energies, 3 runs (10 atoms, 336 k-points): from 13 s (bands at 204 k-points) to 15 s (bands at 320 k-points) on 16 vCPUs (AMD EPYC), summing to 43 s.", "BoltzTraP2, band interpolation and Boltzmann transport, 2 runs (10 atoms): 8 s (4 bands, 204 irreducible k-points) and 9 s (6 bands, 453 irreducible k-points) on 4 vCPUs (AMD EPYC).", "Together these used 13 vCPU-minutes."]}}